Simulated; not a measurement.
{"formula": "SrGe2B2O8", "space_group": "Pnma", "property": "relaxed structure and formation energy", "method": {"name": "r²SCAN", "program": "dft", "known_error": "On oxides and halides in our tests, it missed measured formation enthalpies by 0.07 eV per atom and volumes by 1% on average. Its competing phases and elements may have used any of our builds. Put on one zero, their energies agreed within 0.13 meV per atom in nine of ten, but about one magnetic run in fifty ended in another state."}, "notes": ["A learned potential took the relaxation's first steps, and DFT finished it. No distortion of lower symmetry was looked for, except any that an order of spins or orbitals brings, so the crystal may be unstable against one.", "The hull is built from a list of measured and predicted phases of these elements, in the same method. Most of those were relaxed by a learned potential and then loosely by DFT, which in a few left the potential's cell as it was.", "A label such as O1 counts that element's sites, in the structure's order.", "Our list of phases has no other structure of this formula, so none was compared.", "The gap in r²SCAN is typically 20 to 30% too narrow, by our tests."], "structure": {"cell": {"a": 8.271, "b": 8.116, "c": 9.175}, "sites": [["Sr", "4c", 0.1117, 0.25, 0.0702], ["Ge", "8d", 0.052, 0.0528, 0.6898], ["B", "8d", 0.2408, 0.0859, 0.4183], ["O", "4c", 0.3075, 0.25, 0.4357], ["O", "4c", 0.4697, 0.25, 0.8288], ["O", "8d", 0.108, 0.0862, 0.3145], ["O", "8d", 0.1246, 0.0267, 0.8674], ["O", "8d", 0.1951, 0.0038, 0.558]], "relaxed_in": "r²SCAN", "before_relaxation": {"source": "a measured one from the Crystallography Open Database", "space_group": "Pnma", "cell": {"a": 8.262, "b": 8.108, "c": 9.151}, "sites": [["Sr", "4c", 0.1128, 0.25, 0.0703], ["Ge", "8d", 0.0519, 0.0531, 0.6901], ["B", "8d", 0.2406, 0.0865, 0.4185], ["O", "4c", 0.3082, 0.25, 0.4348], ["O", "4c", 0.4709, 0.25, 0.8286], ["O", "8d", 0.1071, 0.086, 0.3146], ["O", "8d", 0.1251, 0.0276, 0.8676], ["O", "8d", 0.1958, 0.0048, 0.5591]]}}, "values": {"formation_energy_eV_per_atom": -2.417, "energy_above_hull_meV_per_atom": 6, "cohesive_energy_eV_per_atom": 5.85, "band_gap_eV": 4.69, "gap_is_direct": true, "least_direct_gap_eV": 4.69, "density_g_per_cm3": 4.13, "volume_Å3_per_atom": 11.84, "magnetic_order": "none", "dimensions_of_bonding": 3, "is_polar": false, "nearest_neighbours_Å": {"B–O": 1.45, "Ge–O": 1.74, "Sr–O": 2.52}, "neighbours": {"Sr": "9 O (7 at 2.52 to 2.61 and 2 at 3.03 Å)", "Ge": "4 O (2 at 1.74 and 2 at 1.75 Å) [GeO₄ tetrahedron, angles 102 to 114°]", "B": "4 O (2 at 1.45, 1 at 1.49 and 1 at 1.51 Å)", "O1": "2 B at 1.45 Å (133° apart) and 1 Sr at 2.52 Å", "O2": "2 Ge at 1.75 Å (133° apart)", "O3 and O5": "1 B at 1.45 to 1.49 Å, 1 Ge at 1.74 Å (B–O–Ge 126 to 132°) and 1 Sr at 2.61 Å", "O4": "1 B at 1.51 Å, 1 Ge at 1.75 Å (B–O–Ge 128°) and 2 Sr at 2.60 and 3.03 Å"}, "shortest_distances_of_other_pairs_Å": {"Ge–Ge": 3.2, "Sr–B": 3.3, "Sr–Ge": 3.57}, "lowest_mixture_of_other_formulas": [{"formula": "Sr3Ge2B6O16", "space_group": "P-1", "share_of_atoms": 0.692, "formation_energy_eV_per_atom": -2.692, "structure_is_from": "the Materials Project"}, {"formula": "GeO2", "space_group": "P4_2/mnm", "share_of_atoms": 0.308, "formation_energy_eV_per_atom": -1.818, "structure_is_from": "the Materials Project"}], "energy_above_that_mixture_meV_per_atom": 6}, "measured": ["Measured at an unlisted temperature: a = 8.262 Å, b = 8.108 Å and c = 9.151 Å (Hao et al., Inorganic Chemistry, 2013; COD 4336891). The relaxed volume is 0.5% larger. In the measured cell, the relaxed fractional coordinates put every atom within 0.02 Å of its measured place.", "Measured: volume 11.79 Å³/atom (293 K, diffraction)."], "notes_on_the_results": {"notes": ["Through its 9 O, Sr shares edges with 2 Sr, 2 Ge and 4 B, and corners with 4 Ge and 2 B. Through its 4 O, Ge shares an edge with 1 Sr, and corners with 2 Sr, 1 Ge (Ge–O–Ge 133°) and 3 B. Through its 4 O, B shares edges with 2 Sr, and corners with 1 Sr, 3 Ge and 1 B (B–O–B 133°).", "The formation energy is relative to fcc Sr (ferromagnetic in r²SCAN, unlike the real metal; the moments lower that metal by about 8 meV per Sr atom), diamond Ge, α-rhombohedral B and O₂ molecules.", "The relaxed crystal is itself among the listed phases, one from the Materials Project, and the Materials Project or the COD lists a sample in its space group.", "No moments survive from a start with parallel spins.", "The band gap is direct, at Γ."]}, "run_times": {"relaxation_and_ground_state": ["The learned potential PET-MAD, first guess at the structure, which DFT may not use (52 atoms): 17 s on 4 vCPUs (Intel Xeon).", "r²SCAN single point, 2 runs (52 atoms): 13 s (3×3×3 k-mesh, spin-polarised) and 17 s (72 k-points) on 16 vCPUs (AMD EPYC).", "r²SCAN relaxation (52 atoms, 3×3×3 k-mesh, 6 steps): 21 s on 16 vCPUs (AMD EPYC).", "r²SCAN single point with band energies, 2 runs (52 atoms, 3×3×3 k-mesh): 13 s (bands at 4 k-points) and 31 s (bands at 42 k-points) on 16 vCPUs (AMD EPYC).", "Together these used 26 vCPU-minutes."]}}